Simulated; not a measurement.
{"formula": "Ti3Au4Al2", "space_group": "P-3m1", "property": "Mössbauer parameters", "of": {"nucleus": "197Au"}, "method": {"name": "r²SCAN", "program": "dft", "known_error": "Those of linear gold(I) were 11 to 38% too small, and those of square-planar gold(III) up to 1.9 mm/s off, most of all where the measured one is near zero. These runs use the DFT code's usual PAW data, as the ground state did."}, "notes": ["The hyperfine field rests on the calculated magnetic order, leaves out its orbital and dipolar parts, which can be as large, and isn't given as a value. It has hardly been tested at this nucleus, and may be several times off.", "Spin–orbit coupling is left out, which can move the gradients at and beside Au. In our tests it moved some heavy elements' by next to nothing, and Bi's in Bi₂Se₃ by over half.", "The gradients are those of the magnetic state, whose order, uneven filling of the orbitals or slight distortion can give a site a gradient or an asymmetry that the structure's symmetry forbids.", "The line was fitted to shifts from −1.47 to +2.45 mm/s, so one outside that range may be further off.", "The remaining notes are on the crystal's structure and ground state.", "r²SCAN can give a metal moments that are too large, or that the real one lacks, and can choose the wrong order."], "values": {"sites": {"Au1": {"isomer_shift_mm_per_s": null, "quadrupole_splitting_mm_per_s": 0.07, "Vzz_1e21_V_per_m2": 0.7, "asymmetry": 0, "Vzz_axis": "along c (along its bonds to Au and Ti)", "contact_hyperfine_field_T": null}, "Au2": {"isomer_shift_mm_per_s": null, "quadrupole_splitting_mm_per_s": -0.36, "Vzz_1e21_V_per_m2": -3.39, "asymmetry": 0, "Vzz_axis": "along c (along its bonds to Al and Ti)", "contact_hyperfine_field_T": null}}}, "structure": {"cell": {"a": 4.523, "c": 8.435}, "sites": [["Ti", "1a", 0, 0, 0], ["Ti", "2d", "1/3", "2/3", 0.4309], ["Au", "2c", 0, 0, 0.3325], ["Au", "2d", "1/3", "2/3", 0.0963], ["Al", "2d", "1/3", "2/3", 0.7697]], "relaxed_in": "r²SCAN", "starting_structure": "a calculated one from the Alexandria database"}, "ground_state": {"method": "r²SCAN", "program": "dft", "energy_above_hull_meV_per_atom": 85, "magnetic_order": "ferromagnetic"}, "notes_on_the_results": {"notes": ["The parameters are for atoms at rest. Velocities are for the γ ray of 77.3 keV. The splitting has the sign of eQVzz, for the ground level's tabulated quadrupole moment Q of +547 mb (Stone, IAEA, INDC(NDS)-0833, 2021). A site's number counts its element's sites in the structure's order.", "At Au1 the isomer shift comes out as +3.85 mm/s.", "At Au1 the calculation gives a contact hyperfine field of −54.7 T, counted as positive along the crystal's net spin moment.", "At Au2 the isomer shift comes out as +4.28 mm/s.", "At Au2 the calculation gives a contact hyperfine field of +5.6 T, counted as positive along the crystal's net spin moment.", "By Löwdin's projections in the DFT code, Au1's d orbitals hold 9.57 electrons, and dxy + dx²−y² − (dxz + dyz)/2 − dz² is −0.02, with z along the axis of Vzz; Au2's d orbitals hold 9.59 electrons, and dxy + dx²−y² − (dxz + dyz)/2 − dz² is −0.01, with z along the axis of Vzz. These counts move charge from anions to cations, so they compare only between sites with like neighbours, and to about 0.03 electron. A positive imbalance makes Vzz more positive, but uneven p orbitals, which aren't counted, often outweigh it.", "The isomer shift is against a source in Pt, from the density at the nucleus by a straight line that is fitted to the measured shifts of 12 sites. It misses those by nearly a fifth of their range, so the shift isn't given as a value."]}, "run_times": {"this_property": ["r²SCAN single point with electric field gradients (9 atoms, 3,087 k-points, spin-polarised): 86 s on 16 vCPUs (Intel Xeon).", "r²SCAN single point with electric field gradients on a coarser k-mesh as a check (9 atoms, 1,536 k-points, spin-polarised): 4.4 min on 4 vCPUs (Intel Xeon).", "r²SCAN single point (9 atoms, 726 k-points, spin-polarised): 17 s on 16 vCPUs (AMD EPYC).", "Together these used 45 vCPU-minutes."]}}